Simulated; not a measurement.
{"material": "amorphous SiO₂/largely crystalline HfO₂ with an oxide layer of 75% V and 25% Sr", "family": "dipole layers between amorphous silica and largely crystalline hafnia", "design": {"dopant": "V", "codopant": "Sr", "share": 25}, "added_cations_1e14_per_cm2": {"Sr": 1.81, "V": 5.44}, "method": "Learned potentials made this structure. NEP89 quenched the two films, and PET-MAD relaxed them, and then, with every mass set to 25 u, melted the middle of the stack at 5000 K, held it at 3200 K for 4.5 ps, cooled it to 1400 K in 9 ps and then to 100 K, and relaxed it. r²SCAN at 500 eV (PAW, Γ point, dipole correction) then relaxed it for up to 12 steps, towards 0.12 eV/Å. Atoms tagged 0 stayed where the potentials put them, and those tagged 2 moved as one body. The undoped stacks' and crystalline oxides' values were calculated beforehand in the DFT code, with the same PAW files. A threshold shift is the vacuum step of a blank, which is the same stack with a layer of HfO₂, less this stack's.", "check_against_measurements": "This method missed its check: for six elements, differences between mean shifts were 0.32 V off, where 0.25 was allowed and predicting no change gives 0.44. That supports a large change's direction, and not its size. The other quantities are unchecked. Measured with Sr alone, in other stacks: the most negative of five caps of unknown dose (Kirsch et al., Applied Physics Letters, 2008), whose shifts were 0.25 to 0.6 V in size (Sivasubramani et al., VLSI Symposium 2007). No measured shift was compared for V.", "limits": "There is no silicon channel, gate metal or fixed charge, and the layer was put at the interface by hand. The potentials have no explicit long-range electrostatics. PET-MAD's energies favour large dipoles more than r²SCAN's do, so it probably exaggerates differences between layers. The slab's free faces can set its gap. The melt's height is fixed by an assumed volume for each oxide, which the added thickness mostly repeats.", "note": "This is one small glass. Its step scatters from glass to glass by 0.6 to 1.2 V, depending on the layer, so only the mean of many is a prediction. A state's shares are as the DFT code divides it among the atoms, and another division would give other shares.", "zero_of_the_shifts": "The blank only adds HfO₂ to HfO₂, which should shift nothing, yet its vacuum step lies 0.26 ± 0.05 V from that of the stack with no layer, for an unknown cause. So the zero of these shifts is unsure by about that much, and those from the blank were mostly more negative than the measured ones.", "threshold_shift_of_all_cells_V": {"mean": -0.378, "standard_error": 0.071, "cells": 126, "mean_from_the_stack_with_no_layer": -0.111}, "r2SCAN": {"vacuum_step_hafnia_less_silica_eV": -1.032, "slab_gap_eV": 2.153, "highest_filled_state_shares": {"O": 0.96, "Si": 0.0, "Hf": 0.04, "V": 0.0, "Sr": 0.0}, "lowest_empty_state_shares": {"O": 0.26, "Si": 0.01, "Hf": 0.02, "V": 0.71, "Sr": 0.0}, "threshold_shift_V": -0.56, "largest_force_left_eV_per_angstrom": 0.098, "dopants": {"Sr": {"effective_coordination_number": 5.31, "oxygen_bond_angstrom": 2.486, "share_of_its_oxygens_on_Si": 0.67, "share_of_its_oxygens_on_Hf": 0.25}, "V": {"effective_coordination_number": 3.79, "oxygen_bond_angstrom": 1.71, "share_of_its_oxygens_on_Si": 0.33, "share_of_its_oxygens_on_Hf": 0.5}}, "Si_O_Si_bridges": 41, "oxygens_on_one_Si": 15, "O_O_bonds": 0}, "structure_from_the_learned_potentials": {"cell_angstrom": [10.5, 10.5, 30.0], "elements": "O O O Si O Si O Si O O O Si Si O Si O Si O O Si O O O Si Si O O O Si Si O Si O Si O Si O Si O Si O O Si O Si O O O O Si O O O O O O O O O O Si O Si O Si O O O O O Si O O O O O Hf O Hf Hf Hf Hf O O O O Hf O O Hf O O Hf O O Hf O O Hf O O O Hf O O O O Hf O Hf Hf O O O Hf O Hf O Hf O Hf O O Hf O O O O O O O O O O Hf Hf O Hf O Hf O O Hf O O O V V O O O O O O V O Sr O O Sr V O O V O O O O V", "tags": "0001011001011100000101101101110001101010100110110100101011000011010100011111211122112121222222122211211121212212221112121112222121121121221221121111111111111111111111111", "positions_angstrom": [[5.747, 2.725, 7.751], [1.735, 3.892, 5.782], [0.318, 4.396, 7.929], [6.373, 2.914, 9.204], [6.294, 5.914, 7.611], [4.636, 2.628, 11.615], [1.413, 4.152, 10.268], [0.259, 4.372, 6.301], [9.318, 0.576, 5.521], [7.935, 9.19, 13.969], [5.131, 6.697, 5.515], [8.067, 8.874, 12.358], [0.427, 5.154, 9.39], [0.721, 3.756, 12.702], [8.843, 1.992, 6.181], [10.344, 5.91, 5.898], [7.461, 5.685, 8.713], [9.013, 8.357, 6.16], [1.593, 8.544, 7.885], [6.198, 0.225, 10.606], [6.5, 4.325, 5.56], [5.661, 9.358, 9.854], [1.449, 0.209, 11.89], [5.953, 2.95, 6.162], [1.59, 8.077, 9.426], [7.319, 10.126, 11.566], [3.918, 0.04, 8.747], [9.56, 5.215, 10.164], [7.426, 6.583, 11.668], [4.274, 8.978, 9.09], [9.634, 3.344, 5.691], [9.035, 6.769, 6.362], [1.346, 0.962, 8.553], [2.017, 4.2, 11.772], [7.632, 0.525, 15.943], [6.416, 5.857, 5.982], [0.468, 8.904, 10.233], [2.049, 9.017, 6.402], [5.2, 3.332, 12.985], [10.226, 0.905, 8.584], [6.982, 6.354, 10.114], [4.352, 7.884, 7.854], [3.193, 3.701, 6.51], [1.284, 6.521, 9.337], [3.615, 4.216, 16.066], [0.735, 9.336, 5.545], [3.076, 8.404, 10.031], [4.645, 3.026, 15.885], [9.304, 1.963, 7.75], [3.705, 10.229, 17.342], [8.743, 6.346, 7.935], [9.842, 10.011, 7.857], [2.76, 4.766, 14.785], [4.4, 3.028, 5.597], [6.903, 1.434, 9.693], [3.531, 5.275, 6.991], [5.285, 3.383, 10.312], [3.073, 2.958, 11.736], [7.236, 1.981, 5.846], [2.794, 10.474, 6.51], [9.833, 9.723, 6.257], [7.792, 6.409, 5.407], [0.102, 10.15, 11.174], [9.597, 9.786, 12.379], [3.943, 6.858, 6.618], [9.925, 0.845, 10.196], [7.516, 4.09, 9.03], [7.441, 5.164, 12.538], [2.828, 7.73, 5.804], [3.059, 2.506, 7.632], [2.815, 0.906, 7.862], [9.813, 1.691, 13.846], [2.273, 8.189, 20.923], [6.568, 7.778, 12.403], [0.901, 2.751, 18.766], [7.108, 3.25, 15.044], [0.456, 5.61, 24.162], [1.665, 0.23, 20.439], [9.254, 10.432, 14.771], [0.56, 9.036, 20.226], [2.206, 8.274, 23.058], [7.454, 5.611, 24.162], [4.946, 0.441, 16.611], [9.506, 0.291, 19.71], [7.456, 6.863, 22.579], [5.633, 7.914, 20.957], [9.205, 8.274, 23.061], [6.388, 3.121, 20.65], [7.453, 4.139, 22.775], [5.702, 3.023, 23.065], [0.454, 9.389, 22.775], [9.203, 4.463, 24.59], [7.456, 0.358, 24.168], [7.453, 1.612, 22.587], [9.116, 2.653, 20.944], [0.455, 0.357, 24.169], [5.709, 9.711, 24.59], [2.205, 4.461, 24.592], [0.365, 1.807, 20.452], [2.105, 2.869, 20.987], [7.457, 9.392, 22.771], [6.37, 3.698, 17.932], [6.265, 2.028, 16.602], [7.669, 8.816, 18.733], [5.7, 1.655, 24.541], [3.401, 8.716, 16.622], [2.203, 6.903, 24.53], [2.706, 3.836, 19.306], [5.704, 6.906, 24.532], [3.953, 5.61, 24.161], [7.477, 1.385, 20.424], [3.951, 4.137, 22.772], [9.203, 9.709, 24.593], [9.206, 1.653, 24.541], [1.148, 2.093, 16.86], [0.849, 9.888, 14.661], [1.111, 8.803, 16.426], [2.202, 1.651, 24.543], [8.585, 10.304, 17.774], [5.702, 4.465, 24.587], [3.876, 0.781, 20.433], [0.047, 3.518, 15.684], [4.568, 7.376, 18.634], [2.202, 3.02, 23.067], [0.454, 6.862, 22.577], [3.955, 6.863, 22.577], [2.207, 9.708, 24.588], [9.575, 9.074, 16.314], [9.207, 6.904, 24.534], [0.739, 8.56, 18.374], [2.294, 5.678, 19.86], [0.454, 1.61, 22.585], [4.016, 2.28, 19.243], [3.883, 10.009, 18.91], [9.203, 3.022, 23.066], [3.743, 6.886, 20.432], [3.952, 1.612, 22.585], [5.707, 8.274, 23.058], [1.822, 1.98, 14.81], [3.957, 0.358, 24.168], [3.959, 9.39, 22.774], [9.278, 8.226, 20.919], [7.453, 7.597, 20.237], [0.455, 4.137, 22.775], [2.539, 3.738, 17.208], [1.519, 7.128, 15.349], [2.568, 6.441, 14.062], [2.011, 9.734, 13.291], [2.188, 0.293, 17.018], [4.632, 4.946, 19.798], [7.58, 2.439, 12.579], [5.036, 1.044, 11.456], [8.791, 7.509, 11.726], [5.802, 0.442, 20.777], [4.539, 7.263, 16.967], [2.508, 5.61, 12.378], [5.577, 9.067, 14.378], [5.981, 7.73, 16.424], [10.04, 1.0, 16.829], [9.315, 3.152, 11.138], [6.87, 3.638, 13.404], [4.304, 5.553, 16.712], [3.5, 10.17, 13.757], [0.518, 2.838, 14.229], [2.015, 8.095, 12.99], [4.029, 7.042, 14.409], [7.299, 1.311, 18.385], [7.305, 5.701, 19.605], [6.215, 4.367, 19.449]]}, "structure_after_r2SCAN": {"cell_angstrom": [10.5, 10.5, 30.0], "elements": "O O O Si O Si O Si O O O Si Si O Si O Si O O Si O O O Si Si O O O Si Si O Si O Si O Si O Si O Si O O Si O Si O O O O Si O O O O O O O O O O Si O Si O Si O O O O O Si O O O O O Hf O Hf Hf Hf Hf O O O O Hf O O Hf O O Hf O O Hf O O Hf O O O Hf O O O O Hf O Hf Hf O O O Hf O Hf O Hf O Hf O O Hf O O O O O O O O O O Hf Hf O Hf O Hf O O Hf O O O V V O O O O O O V O Sr O O Sr V O O V O O O O V", "tags": "0001011001011100000101101101110001101010100110110100101011000011010100011111211122112121222222122211211121212212221112121112222121121121221221121111111111111111111111111", "positions_angstrom": [[5.747, 2.725, 7.751], [1.735, 3.892, 5.782], [0.318, 4.396, 7.929], [6.398, 2.893, 9.196], [6.294, 5.914, 7.611], [4.687, 2.582, 11.608], [1.446, 4.116, 10.259], [0.259, 4.372, 6.301], [9.318, 0.576, 5.521], [8.014, 9.103, 13.938], [5.131, 6.697, 5.515], [8.106, 8.816, 12.328], [0.469, 5.14, 9.388], [0.803, 3.738, 12.713], [8.843, 1.992, 6.181], [10.344, 5.91, 5.898], [7.461, 5.685, 8.713], [9.013, 8.357, 6.16], [1.593, 8.544, 7.885], [6.254, 0.196, 10.585], [6.5, 4.325, 5.56], [5.688, 9.349, 9.822], [1.531, 0.139, 11.834], [5.953, 2.95, 6.162], [1.614, 8.055, 9.416], [7.384, 10.074, 11.523], [3.918, 0.04, 8.747], [9.605, 5.21, 10.163], [7.484, 6.54, 11.655], [4.287, 8.981, 9.084], [9.634, 3.344, 5.691], [9.035, 6.769, 6.362], [1.346, 0.962, 8.553], [2.087, 4.139, 11.749], [7.848, 0.421, 15.857], [6.416, 5.857, 5.982], [0.47, 8.857, 10.217], [2.049, 9.017, 6.402], [5.269, 3.297, 12.965], [10.226, 0.905, 8.584], [6.999, 6.348, 10.112], [4.352, 7.884, 7.854], [3.193, 3.701, 6.51], [1.342, 6.492, 9.321], [3.832, 4.008, 15.962], [0.735, 9.336, 5.545], [3.091, 8.404, 10.027], [4.808, 2.768, 15.768], [9.304, 1.963, 7.75], [3.916, 10.007, 17.264], [8.743, 6.346, 7.935], [9.842, 10.011, 7.857], [2.937, 4.62, 14.726], [4.4, 3.028, 5.597], [6.936, 1.404, 9.655], [3.531, 5.275, 6.991], [5.311, 3.346, 10.306], [3.113, 2.875, 11.713], [7.236, 1.981, 5.846], [2.794, 10.474, 6.51], [9.833, 9.723, 6.257], [7.792, 6.409, 5.407], [0.153, 10.118, 11.154], [9.658, 9.745, 12.367], [3.943, 6.858, 6.618], [9.951, 0.821, 10.202], [7.516, 4.09, 9.03], [7.525, 5.113, 12.506], [2.828, 7.73, 5.804], [3.059, 2.506, 7.632], [2.815, 0.906, 7.862], [9.928, 1.612, 13.792], [2.48, 7.974, 20.812], [6.619, 7.735, 12.379], [1.116, 2.554, 18.671], [7.246, 3.143, 14.958], [0.665, 5.385, 24.059], [1.877, 0.022, 20.355], [9.428, 10.29, 14.666], [0.764, 8.831, 20.146], [2.416, 8.049, 22.954], [7.664, 5.386, 24.059], [5.172, 0.207, 16.539], [9.722, 0.075, 19.607], [7.665, 6.638, 22.475], [5.846, 7.694, 20.839], [9.414, 8.049, 22.957], [6.631, 2.906, 20.519], [7.662, 3.914, 22.671], [5.911, 2.798, 22.961], [0.663, 9.164, 22.671], [9.413, 4.238, 24.486], [7.666, 0.133, 24.065], [7.662, 1.387, 22.483], [9.33, 2.423, 20.846], [0.664, 0.132, 24.065], [5.919, 9.486, 24.486], [2.414, 4.236, 24.488], [0.586, 1.601, 20.355], [2.323, 2.66, 20.882], [7.667, 9.167, 22.668], [6.573, 3.491, 17.826], [6.455, 1.833, 16.535], [7.887, 8.602, 18.638], [5.909, 1.43, 24.437], [3.61, 8.519, 16.522], [2.412, 6.678, 24.426], [2.926, 3.632, 19.209], [5.914, 6.681, 24.429], [4.163, 5.385, 24.057], [7.698, 1.152, 20.338], [4.161, 3.912, 22.669], [9.412, 9.484, 24.489], [9.416, 1.428, 24.437], [1.357, 1.906, 16.784], [1.031, 9.76, 14.56], [1.271, 8.686, 16.336], [2.412, 1.426, 24.44], [8.794, 10.1, 17.692], [5.912, 4.24, 24.483], [4.083, 0.582, 20.344], [0.208, 3.358, 15.692], [4.722, 7.141, 18.482], [2.412, 2.795, 22.964], [0.664, 6.637, 22.474], [4.164, 6.638, 22.474], [2.417, 9.483, 24.484], [9.737, 8.89, 16.182], [9.416, 6.679, 24.431], [0.912, 8.423, 18.27], [2.51, 5.464, 19.757], [0.664, 1.385, 22.482], [4.247, 2.071, 19.144], [4.085, 9.792, 18.832], [9.412, 2.798, 22.963], [3.953, 6.684, 20.317], [4.161, 1.386, 22.482], [5.917, 8.049, 22.955], [1.961, 1.856, 14.712], [4.166, 0.133, 24.064], [4.169, 9.165, 22.67], [9.482, 8.017, 20.822], [7.668, 7.38, 20.143], [0.664, 3.912, 22.672], [2.762, 3.553, 17.116], [1.664, 6.989, 15.257], [2.74, 6.302, 14.035], [2.19, 9.64, 13.19], [2.418, 0.108, 16.919], [4.859, 4.737, 19.714], [7.621, 2.386, 12.475], [5.104, 1.008, 11.451], [8.847, 7.464, 11.706], [6.0, 0.242, 20.692], [4.744, 7.036, 16.806], [2.655, 5.53, 12.329], [5.679, 9.014, 14.4], [6.194, 7.544, 16.335], [10.296, 0.754, 16.735], [9.398, 3.152, 11.139], [6.952, 3.573, 13.353], [4.621, 5.301, 16.571], [3.657, 10.135, 13.672], [0.644, 2.738, 14.202], [2.243, 8.0, 12.929], [4.196, 6.904, 14.45], [7.502, 1.094, 18.306], [7.54, 5.484, 19.507], [6.438, 4.165, 19.348]]}, "run_times": ["melt and quench of 2 cells with the learned potential PET-MAD, 64 runs (169 atoms): 2,301 to 7,429 s each on 4 vCPUs (AMD EPYC, Intel Xeon).", "r²SCAN relaxation, 128 runs (169 atoms): 111 to 795 s each on 16 vCPUs (AMD EPYC, Intel Xeon).", "HSE06 single point, 4 runs (169 atoms): 723 to 1,147 s each on 16 vCPUs (AMD EPYC, Intel Xeon)."]}